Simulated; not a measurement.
{"material": "amorphous Ba₀.₈Zr₀.₂O₁.₂ on monolayer WSe₂", "family": "amorphous insulators on monolayer channels", "design": {"channel": "WSe2", "host": "Ba", "guest": "Zr", "share": 0.2, "nitrogen": 0}, "what": "one cell of amorphous Ba₀.₈Zr₀.₂O₁.₂", "formula": "Ba32Zr8O48", "method": "Quenched from the melt with the learned potential PET-MAD, which also gave the vibrations, and relaxed with its cell in r²SCAN (our DFT code). The gap with vibrations is from one snapshot, so its difference from the gap at rest is noisy. A gap is at Γ. It passes over one filled level for every 20 anions, and up to as many empty ones that are spread over fewer than ten atoms. Our DFT code is version 0.2.0, and VASP is version 6.6.1, in our patched build r10. PET-MAD gives forces in two ways, as the gradient of its energy and by a quicker direct prediction, which needn't agree with it. This cell was quenched with the gradient, and the glasses in the method's own check against measurements with the direct forces. The optical permittivity is from r²SCAN in VASP.", "check_against_measurements": {"summary": "This method failed its check, against 20 barriers for holes by photoemission on MoS₂ and WS₂ of one or more layers. A change of insulator was 1.31 eV off (root mean square), where 0.5 was allowed and predicting no change gives 1.28. The values were 1.0 eV off, and the worst, one each of TiO₂ and ZnO, 2.5 eV. Three changes of channel on silica were 0.95 eV off, against 0.57. Six conduction edges by internal photoemission were from 0.4 eV too low to 1.4 eV too high. These figures are from before hydrogen was tethered to the anions in the melt. The channel's gap, which the barrier for electrons subtracts, is unchecked, as are the density, the permittivity and the bonds.", "properties": {}}, "caveats": ["By our own rule, a cell is partly crystallised if its cations' strongest Bragg peak is over half a perfect crystal's. Glassy ones have 0.15 to 0.4 of it, and some lie between.", "The hybrid's gaps of these glasses can miss those of real films by about 2 eV either way. Silica's is 9.9 eV against a measured 8.9 (Afanas'ev and Stesmans, 2000)."], "quench_ps": 13.8, "partly_crystallised": false, "density_g_cm3": 4.995, "optical_permittivity_zz": 3.521, "gap_ev": {"r2scan": 2.636, "hse06": 3.528, "dielectric_dependent_pbe0": 4.526, "dielectric_dependent_pbe0_with_vibrations": 4.251}, "cations": {"Ba": {"anions_around": 5.094, "median_bond_angstrom": 2.676}, "Zr": {"anions_around": 4.875, "median_bond_angstrom": 2.055}}, "largest_force_left_ev_angstrom": 0.058, "structure_from_learned_potential": {"lattice_angstrom": [[12.505, 0.0, 0.0], [0.0, 12.505, 0.0], [0.0, 0.0, 12.505]], "sites_fractional": [["Zr", 0.7902, 0.2879, 0.004], ["O", 0.0229, 0.5935, 0.4665], ["Ba", 0.8918, 0.7659, 0.6375], ["Ba", 0.2519, 0.1755, 0.6729], ["O", 0.1822, 0.6454, 0.7068], ["Ba", 0.8738, 0.0955, 0.8047], ["Ba", 0.0832, 0.3166, 0.9487], ["O", 0.0288, 0.6567, 0.007], ["O", 0.404, 0.1514, 0.0678], ["O", 0.0567, 0.1197, 0.6866], ["O", 0.4795, 0.6663, 0.8146], ["Zr", 0.561, 0.599, 0.6977], ["O", 0.698, 0.5162, 0.4162], ["O", 0.1411, 0.5043, 0.891], ["O", 0.6777, 0.2127, 0.3985], ["Ba", 0.9559, 0.2412, 0.5613], ["O", 0.3448, 0.5312, 0.0212], ["O", 0.2754, 0.2431, 0.8718], ["Ba", 0.8079, 0.4575, 0.7744], ["Ba", 0.3231, 0.5259, 0.8136], ["Ba", 0.0956, 0.8631, 0.0333], ["Ba", 0.6309, 0.7234, 0.455], ["Ba", 0.8189, 0.8195, 0.9221], ["Ba", 0.435, 0.0064, 0.4598], ["O", 0.9534, 0.5934, 0.7555], ["O", 0.9275, 0.2878, 0.0954], ["O", 0.1938, 0.6738, 0.1851], ["O", 0.2929, 0.6213, 0.3845], ["Ba", 0.6558, 0.3552, 0.5316], ["Ba", 0.3082, 0.0027, 0.1949], ["O", 0.489, 0.6717, 0.266], ["Ba", 0.6109, 0.0587, 0.0207], ["O", 0.2223, 0.7084, 0.9277], ["O", 0.9026, 0.9758, 0.0008], ["Ba", 0.3294, 0.3475, 0.1169], ["Ba", 0.9298, 0.0757, 0.1669], ["Ba", 0.1288, 0.931, 0.7108], ["O", 0.6882, 0.6855, 0.6695], ["Ba", 0.0771, 0.4926, 0.6183], ["O", 0.2505, 0.9891, 0.9524], ["O", 0.7479, 0.1952, 0.6442], ["O", 0.1326, 0.4531, 0.1128], ["O", 0.7252, 0.2013, 0.132], ["Ba", 0.4662, 0.5017, 0.3739], ["Ba", 0.0239, 0.7706, 0.3572], ["Zr", 0.1917, 0.5886, 0.0433], ["O", 0.163, 0.305, 0.5203], ["O", 0.8695, 0.4376, 0.556], ["O", 0.3144, 0.8504, 0.3605], ["O", 0.4177, 0.2656, 0.5254], ["O", 0.514, 0.009, 0.2474], ["Ba", 0.1091, 0.0291, 0.4233], ["Ba", 0.286, 0.7408, 0.5468], ["Ba", 0.5804, 0.8403, 0.1873], ["Ba", 0.7497, 0.0545, 0.4948], ["Zr", 0.0771, 0.6594, 0.8377], ["O", 0.743, 0.4402, 0.004], ["O", 0.9287, 0.136, 0.3911], ["O", 0.7881, 0.9186, 0.7455], ["Zr", 0.3459, 0.1124, 0.9285], ["O", 0.8333, 0.7111, 0.4315], ["O", 0.5057, 0.4066, 0.1851], ["O", 0.7049, 0.1902, 0.9036], ["Ba", 0.3969, 0.8168, 0.9339], ["O", 0.0776, 0.9501, 0.23], ["O", 0.8979, 0.3067, 0.8737], ["O", 0.4734, 0.0654, 0.846], ["Ba", 0.5555, 0.5427, 0.0703], ["Ba", 0.9227, 0.5114, 0.0975], ["Ba", 0.8314, 0.2935, 0.2925], ["Zr", 0.8583, 0.5488, 0.4327], ["O", 0.9138, 0.4899, 0.2957], ["O", 0.0158, 0.8066, 0.8269], ["O", 0.6183, 0.8566, 0.9899], ["O", 0.2832, 0.1319, 0.3608], ["O", 0.4755, 0.6196, 0.5676], ["O", 0.3059, 0.3781, 0.3189], ["Ba", 0.5822, 0.2277, 0.7573], ["Ba", 0.1389, 0.5006, 0.3182], ["O", 0.3803, 0.8205, 0.1326], ["Ba", 0.5501, 0.2095, 0.2501], ["Zr", 0.3333, 0.7272, 0.2631], ["Ba", 0.5996, 0.8863, 0.7284], ["Zr", 0.2924, 0.2718, 0.4312], ["O", 0.5951, 0.445, 0.7279], ["O", 0.0553, 0.8599, 0.5282], ["O", 0.2919, 0.989, 0.6051], ["O", 0.6015, 0.9126, 0.5312]]}, "structure_after_r2scan": {"lattice_angstrom": [[12.145, 0.358, 0.242], [0.358, 12.677, -0.057], [0.242, -0.057, 12.738]], "sites_fractional": [["Zr", 0.791, 0.2949, 0.0032], ["O", 0.0296, 0.5863, 0.4755], ["Ba", 0.8861, 0.7622, 0.6274], ["Ba", 0.2508, 0.1524, 0.6799], ["O", 0.1754, 0.6494, 0.7108], ["Ba", 0.8642, 0.0993, 0.7955], ["Ba", 0.0893, 0.325, 0.948], ["O", 0.0268, 0.6592, 0.0172], ["O", 0.4095, 0.1555, 0.0697], ["O", 0.0483, 0.1092, 0.6715], ["O", 0.4719, 0.6929, 0.7859], ["Zr", 0.5596, 0.6077, 0.6823], ["O", 0.708, 0.5082, 0.4118], ["O", 0.1426, 0.5085, 0.8928], ["O", 0.6639, 0.2335, 0.3993], ["Ba", 0.956, 0.2445, 0.5564], ["O", 0.3516, 0.5242, 0.0178], ["O", 0.2782, 0.2334, 0.8698], ["Ba", 0.8043, 0.4668, 0.7877], ["Ba", 0.3327, 0.5393, 0.8158], ["Ba", 0.1055, 0.8575, 0.0414], ["Ba", 0.6294, 0.7264, 0.4436], ["Ba", 0.8191, 0.82, 0.917], ["Ba", 0.427, 0.9953, 0.4607], ["O", 0.941, 0.6122, 0.7751], ["O", 0.9295, 0.2965, 0.0917], ["O", 0.1971, 0.6756, 0.1828], ["O", 0.2961, 0.6203, 0.3757], ["Ba", 0.6609, 0.3661, 0.542], ["Ba", 0.316, 0.0056, 0.1963], ["O", 0.4984, 0.6683, 0.2579], ["Ba", 0.6374, 0.0552, 0.0144], ["O", 0.2293, 0.7021, 0.9312], ["O", 0.852, 0.9911, 0.0071], ["Ba", 0.3382, 0.3501, 0.1209], ["Ba", 0.9234, 0.0826, 0.1605], ["Ba", 0.1137, 0.9164, 0.6951], ["O", 0.6882, 0.6867, 0.6481], ["Ba", 0.0756, 0.493, 0.6325], ["O", 0.2586, 0.995, 0.9758], ["O", 0.7437, 0.1982, 0.6428], ["O", 0.1378, 0.4559, 0.1153], ["O", 0.7286, 0.2064, 0.1293], ["Ba", 0.4799, 0.4978, 0.3645], ["Ba", 0.0287, 0.7597, 0.3467], ["Zr", 0.1928, 0.5884, 0.0453], ["O", 0.1613, 0.3111, 0.5309], ["O", 0.8696, 0.4449, 0.5687], ["O", 0.312, 0.8479, 0.3578], ["O", 0.4053, 0.2186, 0.5421], ["O", 0.5205, 0.0073, 0.2457], ["Ba", 0.094, 0.0188, 0.4129], ["Ba", 0.2793, 0.7345, 0.5419], ["Ba", 0.5879, 0.8358, 0.179], ["Ba", 0.7391, 0.069, 0.4845], ["Zr", 0.0755, 0.6643, 0.8462], ["O", 0.7471, 0.4489, 0.0057], ["O", 0.9187, 0.1453, 0.3847], ["O", 0.7878, 0.9158, 0.7455], ["Zr", 0.3534, 0.1104, 0.9359], ["O", 0.8354, 0.704, 0.4237], ["O", 0.5147, 0.409, 0.1813], ["O", 0.6965, 0.2103, 0.9041], ["Ba", 0.4033, 0.822, 0.9354], ["O", 0.0595, 0.9386, 0.2317], ["O", 0.901, 0.3057, 0.8723], ["O", 0.4828, 0.0602, 0.8458], ["Ba", 0.5548, 0.5485, 0.071], ["Ba", 0.9227, 0.5139, 0.1085], ["Ba", 0.8203, 0.3083, 0.2893], ["Zr", 0.8669, 0.5454, 0.4386], ["O", 0.9314, 0.4826, 0.305], ["O", 0.0282, 0.8181, 0.8497], ["O", 0.6115, 0.8452, 0.9879], ["O", 0.268, 0.1258, 0.3704], ["O", 0.4775, 0.6138, 0.5533], ["O", 0.3267, 0.3605, 0.3318], ["Ba", 0.5705, 0.2349, 0.762], ["Ba", 0.1506, 0.4935, 0.3234], ["O", 0.3812, 0.8198, 0.1336], ["Ba", 0.5484, 0.2076, 0.247], ["Zr", 0.3362, 0.7267, 0.2599], ["Ba", 0.5902, 0.8913, 0.7188], ["Zr", 0.2919, 0.2592, 0.4425], ["O", 0.5867, 0.458, 0.7328], ["O", 0.0519, 0.8499, 0.5169], ["O", 0.2987, 0.9597, 0.6178], ["O", 0.6083, 0.9134, 0.5238]]}, "run_times": ["r²SCAN and HSE06 on the channel in our DFT code, 2 runs (3 to 12 atoms): 24 to 45 s each on 16 vCPUs (AMD EPYC, Intel Xeon).", "melt and quench of the film with PET-MAD, 16 runs (122 atoms): 1,256 to 3,727 s each on 4 vCPUs (AMD EPYC).", "relaxation of the sheet on the film with PET-MAD and D3, 16 runs (158 atoms): 261 to 761 s each on 4 vCPUs (AMD EPYC, Intel Xeon).", "r²SCAN+rVV10 relaxation of the stack in our DFT code, 16 runs (158 atoms): 106 to 368 s each on 16 vCPUs (AMD EPYC, Intel Xeon).", "melt, quench and vibrations of the glass with PET-MAD, on its energy's gradient, 6 runs (88 atoms): 2,381 to 2,729 s each on 4 vCPUs (AMD EPYC).", "r²SCAN relaxation of the glass in our DFT code, 6 runs (88 atoms): 186 to 476 s each on 16 vCPUs (AMD EPYC, Intel Xeon).", "levels of the glass in our DFT code, once with HSE06 and twice with dielectric-dependent PBE0, 6 runs (88 atoms): 244 to 349 s each on 16 vCPUs (AMD EPYC)."]}